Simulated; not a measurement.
{"material": "amorphous SiO₂/largely crystalline HfO₂ with an oxide layer of 50% Mg and 50% W", "family": "dipole layers between amorphous silica and largely crystalline hafnia", "design": {"dopant": "Mg", "codopant": "W", "share": 50}, "added_cations_1e14_per_cm2": {"Mg": 3.63, "W": 3.63}, "method": "Learned potentials made this structure. NEP89 quenched the two films, and PET-MAD relaxed them, and then, with every mass set to 25 u, melted the middle of the stack at 5000 K, held it at 3200 K for 4.5 ps, cooled it to 1400 K in 9 ps and then to 100 K, and relaxed it. r²SCAN at 500 eV (PAW, Γ point, dipole correction) then relaxed it for up to 12 steps, towards 0.12 eV/Å. Atoms tagged 0 stayed where the potentials put them, and those tagged 2 moved as one body. The undoped stacks' and crystalline oxides' values were calculated beforehand in the DFT code, with the same PAW files. A threshold shift is the vacuum step of a blank, which is the same stack with a layer of HfO₂, less this stack's.", "check_against_measurements": "This method missed its check: for six elements, differences between mean shifts were 0.32 V off, where 0.25 was allowed and predicting no change gives 0.44. That supports a large change's direction, and not its size. The other quantities are unchecked. No measured shift was compared for W.", "limits": "There is no silicon channel, gate metal or fixed charge, and the layer was put at the interface by hand. The potentials have no explicit long-range electrostatics. PET-MAD's energies favour large dipoles more than r²SCAN's do, so it probably exaggerates differences between layers. The slab's free faces can set its gap. The melt's height is fixed by an assumed volume for each oxide, which the added thickness mostly repeats.", "note": "This is one small glass. Its step scatters from glass to glass by 0.6 to 1.2 V, depending on the layer, so only the mean of many is a prediction. A state's shares are as the DFT code divides it among the atoms, and another division would give other shares.", "zero_of_the_shifts": "The blank only adds HfO₂ to HfO₂, which should shift nothing, yet its vacuum step lies 0.26 ± 0.05 V from that of the stack with no layer, for an unknown cause. So the zero of these shifts is unsure by about that much, and those from the blank were mostly more negative than the measured ones. This layer's mean shift is negative from the blank and positive from the stack with no layer, so the calculation doesn't show which way it moves a threshold.", "threshold_shift_of_all_cells_V": {"mean": -0.218, "standard_error": 0.084, "cells": 128, "mean_from_the_stack_with_no_layer": 0.047}, "r2SCAN": {"vacuum_step_hafnia_less_silica_eV": -1.29, "slab_gap_eV": 3.628, "highest_filled_state_shares": {"Si": 0.0, "O": 0.95, "Hf": 0.05, "Mg": 0.0, "W": 0.0}, "lowest_empty_state_shares": {"Si": 0.01, "O": 0.37, "Hf": 0.03, "Mg": 0.01, "W": 0.58}, "threshold_shift_V": 0.329, "largest_force_left_eV_per_angstrom": 0.104, "dopants": {"Mg": {"effective_coordination_number": 4.34, "oxygen_bond_angstrom": 1.976, "share_of_its_oxygens_on_Si": 0.24, "share_of_its_oxygens_on_Hf": 0.41}, "W": {"effective_coordination_number": 4.42, "oxygen_bond_angstrom": 1.822, "share_of_its_oxygens_on_Si": 0.16, "share_of_its_oxygens_on_Hf": 0.53}}, "Si_O_Si_bridges": 45, "oxygens_on_one_Si": 6, "O_O_bonds": 0}, "structure_from_the_learned_potentials": {"cell_angstrom": [10.5, 10.5, 29.0], "elements": "Si O Si O O Si Si O Si O O O O Si O Si O O O O Si O Si O O Si Si Si O O O O Si O O Si O O O Si O O O Si O Si O O O O O O O Si Si O O O O O O O Si Si Si O Si O O Si O O Hf Hf Hf Hf Hf O O O Hf Hf O Hf Hf O O O O O O Hf O O O O O O Hf Hf O Hf O O O O O O Hf O O O Hf O Hf O Hf Hf O O O O O Hf O Hf O O O O O Hf Hf O Hf Hf O O O O O O O O O O Mg O W O O Mg W W O O O O O O O O O O W Mg Mg O", "tags": "111100101001000000000101111000010101001010100010101100110001111111110011222122222111221121121212111112121112121222121121221212121221122121112122111111111111111111111111", "positions_angstrom": [[7.192, 4.765, 8.911], [4.979, 2.296, 11.698], [0.719, 1.421, 11.242], [0.155, 0.312, 12.254], [0.617, 8.298, 5.549], [5.634, 7.336, 8.23], [4.846, 5.657, 12.963], [6.863, 6.361, 8.68], [9.644, 9.761, 13.022], [8.092, 10.269, 7.626], [0.619, 5.64, 5.685], [5.057, 8.128, 9.529], [3.835, 1.949, 5.059], [0.667, 4.243, 6.515], [4.625, 6.351, 7.404], [8.202, 0.136, 6.031], [4.425, 3.103, 7.301], [7.179, 9.641, 5.219], [0.771, 4.534, 8.114], [8.822, 2.155, 8.26], [4.677, 1.736, 8.139], [5.96, 3.997, 9.711], [8.435, 2.931, 6.893], [2.808, 9.536, 9.219], [5.946, 4.778, 12.182], [2.538, 6.527, 11.361], [3.776, 1.406, 11.001], [1.352, 7.004, 6.145], [7.817, 1.752, 5.908], [5.42, 7.312, 5.058], [9.778, 3.491, 6.193], [0.554, 8.812, 10.144], [3.579, 0.453, 5.702], [9.416, 6.343, 17.912], [2.006, 3.444, 6.083], [3.904, 8.994, 10.264], [9.753, 10.49, 5.551], [1.272, 7.04, 7.779], [3.412, 5.477, 12.207], [5.799, 8.831, 5.624], [4.364, 10.353, 11.104], [2.869, 7.014, 5.597], [2.315, 1.698, 11.655], [7.788, 0.97, 8.674], [6.238, 1.427, 8.463], [0.658, 9.84, 6.047], [3.283, 7.968, 11.333], [2.009, 0.063, 5.492], [10.232, 6.461, 9.916], [0.725, 9.852, 7.656], [7.975, 0.438, 10.141], [10.474, 9.5, 14.462], [3.978, 0.544, 7.28], [3.627, 3.347, 5.905], [0.008, 7.624, 11.079], [0.858, 0.852, 9.735], [5.976, 8.555, 7.217], [4.214, 4.76, 5.306], [7.401, 4.099, 7.416], [1.11, 6.875, 12.027], [9.525, 8.351, 12.138], [3.782, 1.876, 9.475], [8.872, 3.64, 11.302], [0.958, 5.947, 8.935], [6.01, 3.478, 11.25], [10.01, 6.016, 14.654], [1.219, 9.882, 9.164], [8.447, 4.487, 9.961], [4.566, 9.791, 5.141], [4.319, 6.324, 5.801], [7.466, 2.739, 11.566], [2.278, 5.881, 9.892], [6.792, 4.382, 22.41], [9.38, 2.629, 23.509], [4.129, 9.631, 23.502], [2.599, 4.139, 18.729], [9.382, 9.628, 23.506], [8.233, 0.882, 23.934], [5.383, 6.13, 21.926], [2.662, 6.131, 22.122], [1.546, 4.382, 22.413], [5.465, 6.062, 19.813], [1.614, 6.001, 18.279], [10.386, 2.618, 19.788], [9.379, 6.127, 23.508], [5.424, 4.384, 23.885], [9.255, 7.719, 20.016], [1.294, 4.318, 20.288], [0.173, 7.884, 23.875], [6.526, 7.848, 20.237], [5.976, 8.445, 17.834], [1.546, 7.882, 22.405], [1.268, 1.008, 20.215], [8.232, 4.382, 23.937], [4.034, 7.317, 19.186], [0.172, 4.377, 23.883], [3.941, 7.169, 15.941], [4.093, 4.5, 19.962], [2.367, 8.123, 18.459], [2.262, 0.734, 18.378], [3.673, 2.224, 18.822], [6.795, 7.876, 22.407], [10.005, 4.331, 16.543], [2.659, 2.634, 22.125], [6.315, 0.908, 20.212], [2.874, 9.676, 17.042], [6.847, 5.85, 18.294], [0.134, 2.624, 21.927], [5.385, 2.804, 19.81], [7.914, 6.128, 22.115], [10.095, 2.901, 14.519], [5.38, 2.64, 21.926], [6.796, 0.882, 22.407], [2.659, 9.632, 22.114], [9.997, 9.648, 19.944], [5.422, 0.883, 23.874], [7.733, 1.146, 18.488], [5.374, 9.534, 19.536], [8.233, 7.874, 23.934], [9.332, 4.406, 19.603], [7.908, 2.633, 22.12], [2.982, 7.885, 23.932], [9.231, 2.406, 17.953], [4.13, 2.633, 23.512], [1.32, 7.822, 20.216], [1.543, 0.881, 22.407], [1.261, 2.674, 18.156], [2.982, 0.88, 23.933], [4.62, 4.757, 14.373], [0.131, 9.633, 21.921], [5.423, 7.882, 23.878], [7.895, 7.621, 18.402], [8.315, 4.381, 17.749], [2.982, 4.385, 23.942], [4.131, 6.132, 23.511], [0.035, 6.123, 19.75], [5.382, 9.627, 21.919], [9.128, 1.041, 20.095], [3.44, 9.866, 19.42], [6.551, 4.376, 20.404], [0.138, 6.127, 21.928], [4.095, 4.603, 17.296], [0.173, 0.876, 23.881], [7.905, 9.629, 22.125], [10.213, 2.73, 11.2], [8.233, 9.641, 18.766], [7.31, 0.706, 11.837], [8.905, 4.519, 12.667], [3.696, 5.438, 15.781], [5.704, 9.684, 15.074], [2.669, 9.408, 14.375], [4.4, 8.457, 14.402], [9.202, 4.454, 14.571], [6.743, 9.657, 16.49], [5.855, 0.275, 17.883], [1.189, 7.952, 16.469], [6.745, 2.952, 18.309], [7.958, 8.304, 16.399], [1.188, 0.79, 16.282], [7.875, 0.574, 16.464], [2.001, 5.159, 15.547], [5.189, 7.132, 13.322], [0.775, 9.682, 18.463], [7.703, 4.419, 15.599], [1.45, 9.563, 15.624], [0.368, 6.126, 16.467], [0.068, 2.438, 16.421], [8.21, 10.375, 13.238]]}, "structure_after_r2SCAN": {"cell_angstrom": [10.5, 10.5, 29.0], "elements": "Si O Si O O Si Si O Si O O O O Si O Si O O O O Si O Si O O Si Si Si O O O O Si O O Si O O O Si O O O Si O Si O O O O O O O Si Si O O O O O O O Si Si Si O Si O O Si O O Hf Hf Hf Hf Hf O O O Hf Hf O Hf Hf O O O O O O Hf O O O O O O Hf Hf O Hf O O O O O O Hf O O O Hf O Hf O Hf Hf O O O O O Hf O Hf O O O O O Hf Hf O Hf Hf O O O O O O O O O O Mg O W O O Mg W W O O O O O O O O O O W Mg Mg O", "tags": "111100101001000000000101111000010101001010100010101100110001111111110011222122222111221121121212111112121112121222121121221212121221122121112122111111111111111111111111", "positions_angstrom": [[7.2, 4.771, 8.892], [5.041, 2.291, 11.68], [0.769, 1.437, 11.216], [0.166, 0.333, 12.208], [0.617, 8.298, 5.549], [5.634, 7.336, 8.23], [4.968, 5.688, 12.873], [6.863, 6.361, 8.68], [9.69, 9.762, 12.992], [8.092, 10.269, 7.626], [0.619, 5.64, 5.685], [5.08, 8.121, 9.535], [3.835, 1.949, 5.059], [0.667, 4.243, 6.515], [4.625, 6.351, 7.404], [8.202, 0.136, 6.031], [4.425, 3.103, 7.301], [7.179, 9.641, 5.219], [0.771, 4.534, 8.114], [8.822, 2.155, 8.26], [4.677, 1.736, 8.139], [5.989, 3.977, 9.684], [8.435, 2.931, 6.893], [2.844, 9.505, 9.175], [6.056, 4.78, 12.12], [2.588, 6.516, 11.331], [3.81, 1.415, 11.005], [1.352, 7.004, 6.145], [7.817, 1.752, 5.908], [5.42, 7.312, 5.058], [9.778, 3.491, 6.193], [0.616, 8.79, 10.144], [3.579, 0.453, 5.702], [9.478, 6.428, 17.708], [2.006, 3.444, 6.083], [3.923, 8.995, 10.251], [9.753, 10.49, 5.551], [1.272, 7.04, 7.779], [3.522, 5.485, 12.136], [5.799, 8.831, 5.624], [4.36, 10.353, 11.096], [2.869, 7.014, 5.597], [2.353, 1.72, 11.662], [7.788, 0.97, 8.674], [6.238, 1.427, 8.463], [0.658, 9.84, 6.047], [3.293, 7.978, 11.32], [2.009, 0.063, 5.492], [10.262, 6.453, 9.922], [0.725, 9.852, 7.656], [7.976, 0.432, 10.136], [10.542, 9.525, 14.407], [3.978, 0.544, 7.28], [3.627, 3.347, 5.905], [0.059, 7.609, 11.082], [0.93, 0.841, 9.723], [5.976, 8.555, 7.217], [4.214, 4.76, 5.306], [7.401, 4.099, 7.416], [1.165, 6.843, 12.017], [9.58, 8.349, 12.13], [3.797, 1.877, 9.478], [8.936, 3.665, 11.221], [0.976, 5.942, 8.931], [6.077, 3.465, 11.219], [10.083, 6.114, 14.495], [1.258, 9.865, 9.153], [8.486, 4.49, 9.882], [4.566, 9.791, 5.141], [4.319, 6.324, 5.801], [7.546, 2.75, 11.525], [2.311, 5.871, 9.865], [6.809, 4.464, 22.215], [9.396, 2.711, 23.314], [4.146, 9.713, 23.306], [2.652, 4.221, 18.566], [9.398, 9.711, 23.311], [8.249, 0.964, 23.739], [5.4, 6.212, 21.73], [2.678, 6.213, 21.926], [1.562, 4.464, 22.218], [5.513, 6.14, 19.618], [1.668, 6.081, 18.11], [10.429, 2.699, 19.589], [9.395, 6.21, 23.313], [5.44, 4.467, 23.69], [9.3, 7.799, 19.812], [1.336, 4.394, 20.099], [0.19, 7.966, 23.68], [6.574, 7.924, 20.038], [6.053, 8.536, 17.615], [1.562, 7.964, 22.21], [1.314, 1.09, 20.022], [8.248, 4.464, 23.742], [4.115, 7.439, 18.984], [0.189, 4.459, 23.687], [4.023, 7.284, 15.757], [4.133, 4.579, 19.808], [2.427, 8.213, 18.28], [2.327, 0.831, 18.194], [3.732, 2.325, 18.622], [6.811, 7.959, 22.211], [10.084, 4.409, 16.368], [2.675, 2.716, 21.93], [6.352, 0.987, 20.016], [2.974, 9.759, 16.883], [6.914, 5.936, 18.117], [0.151, 2.706, 21.732], [5.433, 2.882, 19.622], [7.93, 6.21, 21.92], [10.176, 2.986, 14.338], [5.396, 2.722, 21.73], [6.812, 0.964, 22.212], [2.675, 9.714, 21.918], [10.053, 9.729, 19.738], [5.438, 0.965, 23.678], [7.787, 1.222, 18.293], [5.412, 9.599, 19.331], [8.249, 7.957, 23.739], [9.384, 4.489, 19.408], [7.925, 2.716, 21.925], [2.999, 7.968, 23.737], [9.287, 2.485, 17.757], [4.146, 2.715, 23.316], [1.357, 7.922, 20.022], [1.56, 0.964, 22.212], [1.316, 2.76, 17.971], [2.999, 0.962, 23.737], [4.745, 4.817, 14.292], [0.148, 9.715, 21.726], [5.44, 7.964, 23.683], [7.954, 7.71, 18.182], [8.369, 4.459, 17.556], [2.998, 4.467, 23.747], [4.147, 6.214, 23.316], [0.074, 6.208, 19.548], [5.398, 9.71, 21.723], [9.177, 1.123, 19.904], [3.489, 9.965, 19.246], [6.592, 4.459, 20.205], [0.155, 6.209, 21.733], [4.183, 4.757, 17.197], [0.189, 0.959, 23.686], [7.922, 9.711, 21.929], [10.276, 2.752, 11.132], [8.308, 9.723, 18.557], [7.396, 0.737, 11.855], [8.984, 4.612, 12.53], [3.786, 5.549, 15.652], [5.742, 9.805, 14.863], [2.758, 9.503, 14.201], [4.478, 8.533, 14.187], [9.291, 4.545, 14.427], [6.803, 9.754, 16.268], [5.922, 0.345, 17.683], [1.32, 8.018, 16.328], [6.804, 3.033, 18.131], [8.014, 8.4, 16.17], [1.312, 0.887, 16.101], [7.932, 0.673, 16.263], [2.097, 5.249, 15.378], [5.317, 7.175, 13.175], [0.828, 9.782, 18.256], [7.772, 4.502, 15.425], [1.57, 9.64, 15.482], [0.459, 6.209, 16.291], [0.15, 2.51, 16.229], [8.263, 10.369, 13.251]]}, "run_times": ["melt and quench of 2 cells with the learned potential PET-MAD, 64 runs (168 atoms): 2,163 to 6,279 s each on 4 vCPUs (AMD EPYC, Intel Xeon).", "r²SCAN relaxation, 128 runs (168 atoms): 108 to 1,215 s each on 16 vCPUs (AMD EPYC, Intel Xeon).", "HSE06 single point, 4 runs (168 atoms): 489 to 774 s each on 16 vCPUs (AMD EPYC)."]}